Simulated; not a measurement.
{"formula": "KTaS4", "space_group": "C2/c", "property": "orbital make-up of the electronic states", "method": {"name": "r²SCAN+rVV10, with Löwdin's projections of the states", "program": "our DFT code", "known_error": "In our tests on 61 crystals, our DFT code and VASP agreed within 0.05 eV on a centre and 1 point on a share nine times in ten, but another choice of orbitals often changes a share by 10 to 60% of itself, and typically moves a centre by 0.1 eV, or by 0.3 for an early metal's d and 0.7 for a metal's p."}, "notes": ["Our DFT code projects the states on free atoms' orbitals, made orthogonal by Löwdin's method, and our own script averages over energy, so counts and shares are approximate.", "A shell's centre is the mean energy of the middle 80% of its filled states, over all its element's atoms, and its marks are the means around their 10% and 90% points. Its count includes its share of the bonds, so a formally empty shell has one too.", "Energies are from the valence-band top, and states are counted down to −17 eV. A shell may have gaps between its marks, so its centre is a mean and needn't be a level. Weight in a distant band can pull a mark far out, and the centre too.", "The shares of the highest filled and the lowest empty state are means over any states that are degenerate with them. Those within 0.3 eV can differ, since a flatter band nearby can outweigh that state.", "The rest of the states lies in shells that aren't named, such as most elements' outer s, or in no orbital, as between the atoms. Most metals' empty p shells aren't projected on, so their neighbours' counts and shares take in part of that weight.", "These states are calculated without spin–orbit coupling, which would split Ta 5d.", "The remaining notes are on the crystal's structure and ground state.", "The gap in r²SCAN+rVV10 is typically 20 to 30% too narrow, by our tests."], "structure": {"cell": {"a": 7.744, "b": 12.218, "c": 6.527, "beta": 92.62}, "sites": [["K", "4e", 0, 0.1339, 0.25], ["Ta", "4e", 0, 0.5603, 0.25], ["S", "8f", 0.1064, 0.2621, 0.6588], ["S", "8f", 0.2079, 0.4765, 0.0286]], "relaxed_in": "r²SCAN+rVV10", "starting_structure": "a calculated one from the Alexandria database"}, "values": {"filled_shells": {"K 3p": {"electrons_per_atom": 6.0, "centre_eV": -13.15, "lower_mark_eV": -13.3, "upper_mark_eV": -12.8}, "Ta 5d": {"electrons_per_atom": 3.6, "centre_eV": null, "lower_mark_eV": null, "upper_mark_eV": -1.4}, "S 3p": {"electrons_per_atom": 4.5, "centre_eV": -2.65, "lower_mark_eV": -5.0, "upper_mark_eV": -0.5}}, "shares_within_0.3_eV_of_the_valence_band_top_percent": {"S 3p": 92, "Ta 5d": 6, "the rest": 3}, "shares_within_0.3_eV_of_the_conduction_band_bottom_percent": {"Ta 5d": 62, "S 3p": 25, "the rest": 13}, "shares_of_the_highest_filled_state_percent": {"S 3p": 95, "Ta 5d": 3, "the rest": 2}, "shares_of_the_lowest_empty_state_percent": {"Ta 5d": 65, "S 3p": 17, "the rest": 18}}, "ground_state": {"method": "r²SCAN+rVV10", "program": "our DFT code", "energy_above_hull_meV_per_atom": 49, "magnetic_order": "none"}, "notes_on_the_results": {"notes": ["Part of Ta 5d lies far down, among the s bands, which pull its lower mark down to −10.5 eV, and can pull its centre too, which comes out at −3.81 eV, so neither is given as a value.", "The highest energy at which K 3p holds most of the states is −13.06 eV, and the next band begins 0.15 eV above that."]}, "run_times": {"this_property": ["Our DFT code, r²SCAN+rVV10 single point with density of states (12 atoms, 4×4×4 k-mesh, 9×9×9 k-mesh for the density of states): 17 s on 16 vCPUs (AMD EPYC)."]}}